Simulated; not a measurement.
{"series": "Sharp joins of CoSi2 and Ru", "what_changes": "their faces or their orientation, and with those the strains of the match", "about": "These values are gathered from the members' own records, and the series may have further members that aren't given here. A pair of members is compared in the methods that have both. The methods disagree on it if two put it in opposite orders, each by more than any stated margin, and it's otherwise too close to tell if one is within that margin. Signs are counted likewise. A percentage is null where the mean size is within the margin. Agreement between methods doesn't show that they're right.", "quantities": [{"quantity": "the specific resistance at 300 K, in fΩ m²", "methods_and_checks": ["Landauer transmission at zero bias between perfect leads, by plane-wave DFT, with every method on one structure. The value is 1/G − (1/G₁ + 1/G₂)/2, where G₁ and G₂ are the ballistic conductances of the two leads alone. This method missed its lab check. On sharp joins of 27 pairs of elemental metals, the main method differed from the resistances measured in cold, mostly sputtered multilayers by a factor of 1.8 on average, with 16 too high, and several off by over threefold. A magnet counted by a quarter of the sum of its two spins' resistances. Without the 4 pairs that mix most in those samples the mean factor was 1.6. Where two pairs' measurements differ by over 75%, it ordered them rightly 83% of the time. Through a layer of h-BN it was many orders of magnitude under the one measurement, whose transferred sheet may not have been in clean contact. We found no usable measurement for a conducting liner, a residue or a compound's join."], "members": [{"member": "Ru(0001) | Si-terminated CoSi2(111)", "note": "13:7 cells of Ru:CoSi2, with their closest rows 5° apart and strains of up to 1.0%.", "r²SCAN": 1.64, "PBEsol": 1.61, "LAK": 1.69}, {"member": "Ru(0001) | Si-terminated CoSi2(111), in a second orientation", "note": "16:9 cells of Ru:CoSi2, with their closest rows 0° apart and strains of up to 2.1%. Other forms, in r²SCAN: 1.46 (0.02 J/m² higher).", "r²SCAN": 1.51, "PBEsol": 1.47, "LAK": 1.55}], "agreement": {"margin": 0.02, "all methods": {"on_each_member's_sign": {"agree": 2, "disagree": 0}, "on_each_pair's_order": {"agree": 1, "disagree": 0}}, "PBEsol against r²SCAN": {"on_each_member's_sign": {"agree": 2, "disagree": 0}, "on_each_pair's_order": {"agree": 1, "disagree": 0}, "mean_difference": -0.035, "mean_absolute_difference_as_percent_of_the_mean_size": 2.2, "mean_absolute_difference_in_changes_between_members_as_percent_of_their_mean_size": 7.7}, "LAK against r²SCAN": {"on_each_member's_sign": {"agree": 2, "disagree": 0}, "on_each_pair's_order": {"agree": 1, "disagree": 0}, "mean_difference": 0.045, "mean_absolute_difference_as_percent_of_the_mean_size": 2.9, "mean_absolute_difference_in_changes_between_members_as_percent_of_their_mean_size": 7.7}}}, {"quantity": "the work of adhesion (the least, where several interfaces were parted), in J/m²", "methods_and_checks": ["Plane-wave DFT, at 0 K, with the other methods as single points. Works of adhesion missed our lab check, on 12 similar pairs, nearly all with Cu. Clean cells at 0 K differed from the measurements, most of which were made hot, by 99% of their size on average (10 too high)."], "members": [{"member": "Ru(0001) | Si-terminated CoSi2(111)", "note": "13:7 cells of Ru:CoSi2, with their closest rows 5° apart and strains of up to 1.0%.", "r²SCAN": 3.91, "PBEsol": 4.14, "RPBE": 3.24}, {"member": "Ru(0001) | Si-terminated CoSi2(111), in a second orientation", "note": "16:9 cells of Ru:CoSi2, with their closest rows 0° apart and strains of up to 2.1%.", "r²SCAN": 3.92, "PBEsol": 4.15, "RPBE": 3.26}], "agreement": {"margin": 0.05, "all methods": {"on_each_member's_sign": {"agree": 2, "disagree": 0}, "on_each_pair's_order": {"agree": 0, "disagree": 0, "too_close_to_tell": 1}}, "PBEsol against r²SCAN": {"on_each_member's_sign": {"agree": 2, "disagree": 0}, "on_each_pair's_order": {"agree": 0, "disagree": 0, "too_close_to_tell": 1}, "mean_difference": 0.23, "mean_absolute_difference_as_percent_of_the_mean_size": 5.9, "mean_absolute_difference_in_changes_between_members_as_percent_of_their_mean_size": null}, "RPBE against r²SCAN": {"on_each_member's_sign": {"agree": 2, "disagree": 0}, "on_each_pair's_order": {"agree": 0, "disagree": 0, "too_close_to_tell": 1}, "mean_difference": -0.665, "mean_absolute_difference_as_percent_of_the_mean_size": 17.0, "mean_absolute_difference_in_changes_between_members_as_percent_of_their_mean_size": null}}}]}